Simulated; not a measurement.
{"material": "amorphous SiO₂/largely crystalline HfO₂ with an oxide layer of 75% Dy and 25% Sc", "family": "dipole layers between amorphous silica and largely crystalline hafnia", "design": {"dopant": "Sc", "codopant": "Dy", "share": 75}, "added_cations_1e14_per_cm2": {"Dy": 5.44, "Sc": 1.81}, "method": "Learned potentials made this structure. NEP89 quenched the two films, and PET-MAD relaxed them, and then, with every mass set to 25 u, melted the middle of the stack at 5000 K, held it at 3200 K for 4.5 ps, cooled it to 1400 K in 9 ps and then to 100 K, and relaxed it. r²SCAN in our DFT code at 500 eV (PAW, Γ point, dipole correction) then relaxed it for up to 12 steps, towards 0.12 eV/Å. Atoms tagged 0 stayed where the potentials put them, and those tagged 2 moved as one body. The undoped stacks' and crystalline oxides' values were calculated beforehand in our DFT code, with the same PAW files. A threshold shift is the vacuum step of a blank, which is the same stack with a layer of HfO₂, less this stack's. The learned potential is poor for open 4f shells, so it melted Y in place of Dy, and only the DFT relaxation tells the two apart. There Dy is trivalent, with its 4f electrons held in the core, so their levels are left out of the gap.", "check_against_measurements": "This method missed its check: for six elements, differences between mean shifts were 0.32 V off, where 0.25 was allowed and predicting no change gives 0.44. That supports a large change's direction, and not its size. The other quantities are unchecked. Measured with Dy alone, in other stacks: about −0.25 V from a 1 nm cap, of which an unknown share reached the interface (Van Elshocht et al., Journal of Vacuum Science and Technology B 27, 209, 2009). Measured with Sc alone, in other stacks: −0.05 V for a whole film of its oxide, with fixed charge taken out (Adachi et al., ECS Transactions 11(4), 157, 2007).", "limits": "There is no silicon channel, gate metal or fixed charge, and the layer was put at the interface by hand. The potentials have no explicit long-range electrostatics. PET-MAD's energies favour large dipoles more than r²SCAN's do, so it probably exaggerates differences between layers. The slab's free faces can set its gap. The melt's height is fixed by an assumed volume for each oxide, which the added thickness mostly repeats.", "note": "This is one small glass. Its step scatters from glass to glass by 0.6 to 1.2 V, depending on the layer, so only the mean of many is a prediction. A state's shares are as our DFT code divides it among the atoms, and another division would give other shares.", "caution": "Some of these results are doubtful; see the notes after them.", "zero_of_the_shifts": "The blank only adds HfO₂ to HfO₂, which should shift nothing, yet its vacuum step lies 0.26 ± 0.05 V from that of the stack with no layer, for an unknown cause. So the zero of these shifts is unsure by about that much, and those from the blank were mostly more negative than the measured ones.", "threshold_shift_of_all_cells_V": {"mean": -0.432, "standard_error": 0.078, "cells": 127, "mean_from_the_stack_with_no_layer": -0.169}, "r2SCAN": {"vacuum_step_hafnia_less_silica_eV": -0.98, "slab_gap_eV": 4.238, "highest_filled_state_shares": {"O": 0.94, "Si": 0.01, "Hf": 0.01, "Dy": 0.03, "Sc": 0.0}, "lowest_empty_state_shares": {"O": 0.39, "Si": 0.0, "Hf": 0.61, "Dy": 0.0, "Sc": 0.0}, "threshold_shift_V": -0.591, "largest_force_left_eV_per_angstrom": 0.09, "dopants": {"Dy": {"effective_coordination_number": 4.82, "oxygen_bond_angstrom": 2.254, "share_of_its_oxygens_on_Si": 0.5, "share_of_its_oxygens_on_Hf": 0.45}, "Sc": {"effective_coordination_number": 4.2, "oxygen_bond_angstrom": 2.033, "share_of_its_oxygens_on_Si": 0.67, "share_of_its_oxygens_on_Hf": 0.11}}, "Si_O_Si_bridges": 40, "oxygens_on_one_Si": 15, "O_O_bonds": 0}, "structure_from_the_learned_potentials": {"cell_angstrom": [10.5, 10.5, 29.0], "elements": "O Si Si O O Si Si O O Si O O O O O O Si Si O O O O O Si O O O O O Si O O Si Si Si O O O O O Si O Si O O Si O Si O O O O O O Si Si Si O Si O Si O O O O O Si Si Si O O O O O O O Hf O O Hf Hf O Hf O Hf O O Hf O O O Hf O O Hf O Hf O O Hf O O O O Hf O O O Hf Hf O O O Hf O Hf O Hf O O O Hf O Hf O Hf O O O Hf O O Hf O O Hf O Hf O O O Hf O O O O O Dy O Sc Dy O Sc Dy Dy O O O O Dy O O Dy O", "tags": "01110110100100100000110011110000010110001101001101000110001101001101100012212112121121211212222111121122221221122221211121122112121112212211212211111111111111111111", "positions_angstrom": [[3.617, 1.126, 7.306], [9.998, 1.693, 11.631], [7.127, 2.049, 10.93], [7.557, 0.892, 9.872], [2.63, 7.328, 5.48], [6.13, 7.061, 12.712], [2.348, 1.53, 11.32], [6.095, 4.151, 5.717], [6.436, 8.596, 13.235], [1.507, 3.139, 6.102], [9.418, 0.23, 5.934], [1.786, 8.152, 9.9], [2.141, 4.634, 5.864], [0.182, 6.115, 5.926], [6.227, 3.092, 10.098], [10.441, 2.784, 5.77], [6.279, 2.517, 5.907], [1.749, 6.162, 6.256], [7.219, 9.412, 6.785], [8.988, 1.961, 7.856], [2.061, 10.399, 11.46], [8.596, 2.703, 11.469], [2.459, 2.173, 5.206], [8.832, 9.543, 6.886], [9.601, 7.728, 10.973], [4.063, 8.718, 10.806], [8.929, 8.92, 13.943], [1.942, 8.028, 12.553], [9.32, 8.074, 6.49], [2.61, 7.685, 8.575], [4.846, 8.746, 6.247], [6.202, 2.205, 7.506], [6.778, 5.261, 6.707], [7.45, 9.436, 14.242], [9.443, 6.507, 6.862], [10.092, 0.974, 10.183], [8.288, 1.902, 16.557], [1.699, 2.822, 7.697], [9.465, 6.393, 8.493], [7.808, 2.2, 5.455], [0.851, 0.301, 16.51], [5.904, 6.981, 11.068], [3.26, 8.761, 6.023], [9.797, 0.875, 12.952], [5.09, 1.649, 5.19], [9.194, 1.832, 6.232], [2.819, 1.666, 9.78], [2.475, 8.852, 11.25], [9.324, 9.931, 8.385], [10.134, 5.138, 10.731], [3.969, 6.852, 8.889], [2.619, 8.9, 7.501], [6.53, 4.688, 8.207], [3.526, 2.25, 16.419], [6.118, 1.677, 13.774], [3.077, 2.262, 8.334], [6.088, 8.315, 7.153], [6.265, 6.781, 6.662], [9.858, 6.497, 10.035], [3.357, 2.064, 12.397], [3.602, 1.123, 5.676], [4.818, 0.985, 14.436], [8.343, 5.433, 6.363], [1.749, 6.509, 7.863], [6.21, 1.597, 12.144], [10.346, 6.263, 13.698], [5.746, 3.326, 8.584], [8.97, 0.846, 9.057], [5.01, 7.701, 9.923], [5.972, 8.356, 8.785], [3.092, 10.142, 5.173], [4.138, 3.494, 8.434], [6.975, 9.341, 15.8], [0.26, 7.878, 21.804], [0.309, 9.63, 23.758], [6.29, 0.44, 17.905], [1.675, 9.628, 22.283], [9.465, 3.586, 14.375], [8.158, 5.959, 16.256], [6.924, 2.621, 22.302], [0.159, 7.65, 19.71], [5.512, 0.876, 21.813], [8.195, 2.748, 18.29], [2.25, 9.941, 16.54], [9.515, 4.372, 23.394], [1.596, 7.729, 18.371], [8.368, 9.626, 23.824], [0.333, 4.407, 19.54], [1.949, 4.486, 18.062], [8.035, 4.371, 22.015], [6.903, 4.425, 18.151], [6.924, 6.122, 22.302], [3.11, 9.626, 23.818], [8.369, 6.125, 23.824], [1.674, 2.627, 22.281], [6.608, 9.625, 20.196], [5.388, 7.903, 19.584], [4.279, 2.98, 19.36], [9.465, 5.973, 19.587], [6.927, 9.623, 22.297], [1.071, 9.673, 20.06], [4.066, 9.433, 20.088], [5.554, 2.621, 23.774], [5.508, 4.371, 21.815], [1.674, 6.128, 22.283], [2.79, 7.878, 21.999], [8.824, 0.617, 18.874], [8.038, 7.873, 22.01], [9.514, 7.874, 23.393], [5.576, 4.446, 19.698], [6.735, 6.218, 20.14], [5.509, 7.867, 21.815], [8.368, 2.621, 23.827], [9.516, 0.875, 23.392], [5.554, 6.12, 23.774], [2.646, 9.449, 18.628], [0.258, 4.377, 21.802], [5.409, 0.742, 19.702], [4.068, 8.241, 17.813], [9.195, 8.194, 18.394], [0.311, 2.627, 23.759], [2.756, 2.585, 18.192], [6.707, 2.507, 20.05], [4.257, 4.375, 23.396], [5.553, 9.624, 23.765], [3.014, 6.318, 17.528], [1.392, 6.061, 20.245], [2.792, 0.876, 21.997], [9.72, 4.114, 17.759], [4.257, 7.874, 23.396], [4.348, 5.998, 19.19], [6.746, 7.941, 18.087], [0.008, 1.085, 19.774], [2.788, 4.38, 22.0], [0.31, 6.125, 23.76], [8.066, 9.728, 17.546], [0.263, 0.881, 21.802], [4.258, 0.874, 23.394], [9.887, 10.115, 16.494], [1.513, 2.604, 20.066], [8.041, 0.874, 22.007], [7.982, 6.356, 18.207], [3.111, 2.627, 23.81], [3.111, 6.128, 23.815], [9.496, 2.834, 19.914], [0.962, 2.408, 11.647], [3.732, 0.704, 18.451], [2.735, 6.263, 14.23], [1.074, 1.119, 17.986], [10.29, 8.023, 12.897], [2.672, 2.401, 14.399], [0.844, 1.416, 15.33], [9.284, 1.649, 14.81], [6.264, 5.213, 15.156], [4.668, 0.172, 16.417], [4.89, 6.445, 13.551], [6.33, 3.187, 14.317], [7.392, 0.623, 14.105], [1.91, 4.356, 14.447], [10.438, 5.081, 15.718], [1.64, 6.548, 16.045], [4.273, 5.738, 16.092], [9.082, 4.796, 12.65], [7.322, 6.021, 13.137]]}, "structure_after_r2SCAN": {"cell_angstrom": [10.5, 10.5, 29.0], "elements": "O Si Si O O Si Si O O Si O O O O O O Si Si O O O O O Si O O O O O Si O O Si Si Si O O O O O Si O Si O O Si O Si O O O O O O Si Si Si O Si O Si O O O O O Si Si Si O O O O O O O Hf O O Hf Hf O Hf O Hf O O Hf O O O Hf O O Hf O Hf O O Hf O O O O Hf O O O Hf Hf O O O Hf O Hf O Hf O O O Hf O Hf O Hf O O O Hf O O Hf O O Hf O Hf O O O Hf O O O O O Dy O Sc Dy O Sc Dy Dy O O O O Dy O O Dy O", "tags": "01110110100100100000110011110000010110001101001101000110001101001101100012212112121121211212222111121122221221122221211121122112121112212211212211111111111111111111", "positions_angstrom": [[3.617, 1.126, 7.306], [10.063, 1.502, 11.599], [7.163, 1.939, 10.89], [7.622, 0.813, 9.83], [2.63, 7.328, 5.48], [6.181, 6.724, 12.58], [2.446, 1.474, 11.318], [6.095, 4.151, 5.717], [6.504, 8.254, 13.087], [1.507, 3.139, 6.102], [9.418, 0.23, 5.934], [1.872, 8.196, 9.92], [2.141, 4.634, 5.864], [0.182, 6.115, 5.926], [6.288, 3.029, 10.078], [10.441, 2.784, 5.77], [6.279, 2.517, 5.907], [1.749, 6.162, 6.256], [7.219, 9.412, 6.785], [8.988, 1.961, 7.856], [2.245, 10.344, 11.548], [8.636, 2.506, 11.51], [2.459, 2.173, 5.206], [8.832, 9.543, 6.886], [9.717, 7.429, 11.05], [4.182, 8.614, 10.877], [8.984, 8.576, 13.893], [2.054, 7.9, 12.545], [9.32, 8.074, 6.49], [2.61, 7.685, 8.575], [4.846, 8.746, 6.247], [6.202, 2.205, 7.506], [6.778, 5.261, 6.707], [7.491, 9.087, 14.104], [9.443, 6.507, 6.862], [10.217, 1.02, 10.072], [8.449, 1.288, 16.415], [1.699, 2.822, 7.697], [9.465, 6.393, 8.493], [7.808, 2.2, 5.455], [0.975, -0.2, 16.328], [5.94, 6.74, 10.94], [3.26, 8.761, 6.023], [9.832, 0.481, 12.762], [5.09, 1.649, 5.19], [9.194, 1.832, 6.232], [2.787, 1.626, 9.754], [2.597, 8.785, 11.293], [9.324, 9.931, 8.385], [10.031, 4.819, 10.57], [3.969, 6.852, 8.889], [2.619, 8.9, 7.501], [6.53, 4.688, 8.207], [3.699, 1.793, 16.258], [6.146, 1.307, 13.638], [3.077, 2.262, 8.334], [6.088, 8.315, 7.153], [6.265, 6.781, 6.662], [9.824, 6.254, 10.025], [3.506, 2.102, 12.293], [3.602, 1.123, 5.676], [4.854, 0.542, 14.226], [8.343, 5.433, 6.363], [1.749, 6.509, 7.863], [6.217, 1.359, 12.015], [10.612, 5.92, 13.581], [5.746, 3.326, 8.584], [9.025, 0.848, 9.032], [5.054, 7.621, 9.909], [5.972, 8.356, 8.785], [3.092, 10.142, 5.173], [4.138, 3.494, 8.434], [6.972, 8.991, 15.644], [0.426, 7.371, 21.591], [0.474, 9.122, 23.546], [6.424, 0.004, 17.732], [1.84, 9.12, 22.071], [9.573, 3.193, 14.247], [8.291, 5.496, 16.07], [7.089, 2.114, 22.089], [0.305, 7.156, 19.506], [5.678, 0.368, 21.601], [8.345, 2.236, 18.117], [2.405, 9.486, 16.328], [9.681, 3.865, 23.181], [1.737, 7.25, 18.181], [8.533, 9.118, 23.611], [0.488, 3.899, 19.331], [2.087, 3.993, 17.841], [8.2, 3.864, 21.802], [7.068, 3.92, 17.948], [7.089, 5.615, 22.089], [3.276, 9.118, 23.605], [8.535, 5.618, 23.611], [1.84, 2.12, 22.068], [6.768, 9.122, 19.971], [5.539, 7.413, 19.374], [4.441, 2.484, 19.175], [9.642, 5.46, 19.311], [7.092, 9.116, 22.085], [1.238, 9.183, 19.857], [4.215, 8.938, 19.885], [5.719, 2.114, 23.562], [5.673, 3.863, 21.603], [1.839, 5.62, 22.071], [2.955, 7.371, 21.787], [8.96, 0.115, 18.728], [8.204, 7.366, 21.798], [9.679, 7.367, 23.181], [5.747, 3.947, 19.491], [6.901, 5.725, 19.921], [5.675, 7.359, 21.602], [8.534, 2.114, 23.614], [9.681, 0.367, 23.18], [5.72, 5.612, 23.562], [2.799, 8.96, 18.425], [0.424, 3.869, 21.589], [5.544, 0.256, 19.504], [4.207, 7.742, 17.619], [9.298, 7.722, 18.263], [0.476, 2.12, 23.546], [2.911, 2.094, 18.02], [6.875, 2.016, 19.851], [4.422, 3.868, 23.183], [5.718, 9.116, 23.552], [3.158, 5.837, 17.355], [1.544, 5.554, 20.029], [2.957, 0.368, 21.785], [9.891, 3.543, 17.547], [4.422, 7.367, 23.183], [4.514, 5.489, 18.983], [6.866, 7.461, 17.856], [0.167, 0.581, 19.573], [2.953, 3.872, 21.787], [0.475, 5.618, 23.547], [8.203, 9.281, 17.382], [0.428, 0.374, 21.589], [4.424, 0.367, 23.182], [10.061, 9.536, 16.387], [1.677, 2.095, 19.862], [8.206, 0.366, 21.794], [8.115, 5.892, 18.01], [3.277, 2.119, 23.598], [3.276, 5.621, 23.602], [9.654, 2.33, 19.726], [1.018, 2.226, 11.78], [3.869, 0.219, 18.263], [2.786, 5.798, 14.072], [1.212, 0.642, 17.78], [10.455, 7.757, 12.929], [2.747, 1.941, 14.311], [0.909, 0.909, 15.14], [9.362, 1.255, 14.632], [6.348, 4.822, 14.991], [4.821, -0.313, 16.222], [4.949, 6.096, 13.412], [6.383, 2.779, 14.26], [7.436, 0.26, 13.917], [1.97, 3.882, 14.468], [10.628, 4.601, 15.636], [1.78, 6.141, 15.891], [4.368, 5.265, 15.892], [9.206, 4.548, 12.616], [7.383, 5.68, 12.99]]}, "notes_on_the_results": {"known_limit": "Where our DFT code holds a lanthanide's 4f shell in the core, it uses pslibrary's PAW files with an added f projector. That projector was set by agreement with VASP, so a repeat in VASP isn't wholly independent. "}, "run_times": ["melt and quench of 2 cells with the learned potential PET-MAD, 64 runs (164 atoms): 2,870 to 5,125 s each on 4 vCPUs (AMD EPYC).", "r²SCAN relaxation in our DFT code, 128 runs (164 atoms): 122 to 1,159 s each on 16 vCPUs (AMD EPYC, Intel Xeon).", "HSE06 single point in our DFT code, 4 runs (164 atoms): 461 to 818 s each on 16 vCPUs (AMD EPYC, Intel Xeon)."]}